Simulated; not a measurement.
{"formula": "HoFeO3", "space_group": "Pnma", "property": "relaxed structure and ground state", "method": {"name": "r²SCANh", "program": "our DFT code", "in_general": "The crystal is relaxed with density functional theory in our DFT code, a plane-wave PAW code, using r²SCANh, a hybrid of r²SCAN with a tenth of exact exchange, with spin. DFT starts from a learned potential's guess (PET-MAD or PET-OMat) where that lies near the starting structure, and from the starting structure too where the guess goes far. A few collinear magnetic orders are tried wherever a moment survives, and the relaxation keeps the starting symmetry unless such an order lowers it. All this is at 0 K, for perfectly ordered crystals, without zero-point energy, spin–orbit coupling, a Hubbard U or long-range dispersion forces. Here r²SCAN relaxes each crystal first and searches its magnetic orders. r²SCANh then relaxes it again on a coarser k-mesh, and its energy is corrected to the usual mesh by the change that r²SCAN shows between the two. That leaves an error of about 2 meV per atom in an insulator, and up to 20 in a metal. Where both functionals give a crystal no moments and a gap of over 0.15 eV, and r²SCAN shows that the coarser mesh displaces its structure, that is corrected in the same way.", "caveats": ["Holding 4f in the core can leave false steps in formation energy against La and Lu, which keep it in the valence. We haven't measured them in r²SCANh. A frozen 4f shell overstates the lanthanides' contraction. In our r²SCAN tests against measured cells, insulators' volumes were typically 2% too large with Pr or Nd and 1 to 2% too small with Dy to Tm, against 0.5% too large with Y, La or Lu.", "Our PAW files hold the 4f electrons of Ho in the core, as those of a trivalent ion, so its 4f moments and levels are left out unless a method treats that shell by name."]}, "notes": ["Ho is calculated as trivalent, with its 4f electrons held in the core, so their moment and levels are left out. Its PAW file is pslibrary's, regenerated by Quantum ESPRESSO 7.5's atomic code with an added f projector that was set by agreement with VASP.", "Holding 4f in the core can leave false steps in formation energy against La and Lu, which keep it in the valence. We haven't measured them in r²SCANh. A frozen 4f shell overstates the lanthanides' contraction. In our r²SCAN tests against measured cells, insulators' volumes were typically 2% too large with Pr or Nd and 1 to 2% too small with Dy to Tm, against 0.5% too large with Y, La or Lu."], "structure": {"cell": {"a": 5.571, "b": 7.563, "c": 5.232}, "sites": [["Ho", "4c", 0.071, 0.25, 0.4798], ["Fe", "4a", 0, 0, 0], ["O", "4c", 0.4585, 0.25, 0.615], ["O", "8d", 0.1946, 0.5588, 0.6918]], "relaxed_in": "r²SCANh", "starting_structure": "a measured one from the Crystallography Open Database", "before_relaxation": {"space_group": "Pnma", "cell": {"a": 5.591, "b": 7.602, "c": 5.278}, "sites": [["Ho", "4c", 0.068, 0.25, 0.4822], ["Fe", "4a", 0, 0, 0], ["O", "4c", 0.4605, 0.25, 0.6091], ["O", "8d", 0.1948, 0.556, 0.6924]]}}, "values": {"volume_Å3_per_atom": 11.02, "density_g_per_cm3": 8.1, "formation_energy_eV_per_atom": -2.935, "band_gap_eV": 3.06, "least_direct_gap_eV": 3.06, "magnetic_order_without_4f_moments": "antiferromagnetic", "net_spin_moment_without_4f_moments_μB_per_formula_unit": 0.0, "largest_atomic_spin_moment_without_4f_moments_μB": 3.93}, "measured": ["Measured at an unlisted temperature: a = 5.591 Å, b = 7.602 Å and c = 5.278 Å (Marezio et al., Acta Crystallographica B 26, 2008, 1970; COD 2107086). The relaxed volume is 1.7% smaller. In the measured cell, the relaxed fractional coordinates put every atom within 0.04 Å of its measured place."], "notes_on_the_results": {"notes": ["Relaxed HoFeO₃: space group Pnma, 20 atoms in the primitive cell, 11.02 Å³ per atom, 8.10 g/cm³", "Neighbours: Ho has 8 O at 2.21 to 2.68 Å [1 more O at 3.17 Å]. Fe has 6 O (2 at 1.99, 2 at 2.00 and 2 at 2.02 Å) [FeO₆ octahedron]. O1 has 2 Fe at 2.00 Å (142° apart) and 2 Ho at 2.21 and 2.27 Å. O2 has 2 Fe at 1.99 and 2.02 Å (144° apart) and 3 Ho (1 at 2.26, 1 at 2.46 and 1 at 2.68 Å). The shortest Ho–Fe distance is 3.05 Å, Ho–Ho 3.68 Å and Fe–Fe 3.78 Å.", "Formation energy: −2.935 eV per atom, from hcp Ho (space group P6_3/mmc, with weak ferromagnetic 5d moments in r²SCANh), ferromagnetic bcc Fe (space group Im-3m) and O₂ molecules.", "Magnetism: antiferromagnetic, with no net moment. Spins are opposed in all of the Fe–Fe pairs at 3.78 Å and in all at 3.82 Å. The spins form alternating (110) layers, 2.2 Å apart. The pairs that O bridges at over 140° are Fe–O–Fe at 3.78 Å (142°) and 3.82 Å (144°), all opposed. The moments within atomic spheres, whose radii are about 0.4 of each atom's shortest bond and so grow with it, are Fe ±3.93 μB. Ho's 4f moment is left out, since its 4f electrons are held in the core. r²SCAN searched the magnetic orders from 18 collinear starts, and its best with opposed spins was then relaxed in r²SCANh, as were parallel spins. In r²SCANh it lies 215 meV per Fe below them. In r²SCAN itself, the best order with opposed spins lies 280 meV per Fe below parallel spins.", "r²SCAN had relaxed the crystal to 11.06 Å³ per atom.", "Band gap (r²SCANh): 3.06 eV, direct, at the zone-boundary point k = (0, 0.5, 0.5). On this structure r²SCAN's gap is 1.64 eV, and direct. Here k is in the reciprocal axes of the conventional cell."]}, "run_times": {"this_calculation": ["The learned potential PET-OMat, first guess at the structure, which DFT may not use (20 atoms): 7 s on 4 vCPUs (AMD EPYC).", "Our DFT code, r²SCAN single point, 7 runs (20 atoms): from 16 s (72 k-points, light settings) to 39 s (54 k-points, spin-polarised) on 4 vCPUs, summing to 3.0 min.", "Our DFT code, r²SCAN single point, 21 runs (spin-polarised): from 10 s (20 atoms, 72 k-points, light settings) to 31 s (40 atoms, 36 k-points, light settings) on 16 vCPUs, summing to 6.2 min.", "Our DFT code, r²SCAN relaxation, 2 runs (20 atoms, spin-polarised): 36 s (54 k-points, 7 steps) and 37 s (90 k-points, 6 steps) on 16 vCPUs (AMD EPYC).", "Our DFT code, r²SCANh single point, 5 runs (20 atoms, spin-polarised): from 82 s (32 k-points) to 2.1 min (24 k-points) on 16 vCPUs, summing to 8.3 min.", "Our DFT code, PBEsol+U single point, 2 runs (20 atoms, 18 k-points, spin-polarised): 6 to 13 s each on 4 vCPUs.", "Our DFT code, r²SCANh relaxation, 2 runs (20 atoms, 24 k-points, spin-polarised): 4.9 min (5 steps) and 5.5 min (4 steps) on 16 vCPUs.", "Our DFT code, r²SCAN single point with band energies, 2 runs (20 atoms, 200 k-points, spin-polarised): 23 s (bands at 5 k-points) and 27 s (bands at 101 k-points) on 16 vCPUs (AMD EPYC).", "Together these used 7.4 vCPU-hours."]}}